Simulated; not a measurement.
{"formula": "Li2CaPuS4", "space_group": "I-4m2", "property": "electric field gradients and quadrupole couplings", "method": {"name": "r²SCAN", "program": "dft", "known_error": "In our tests on 74 crystals, none a known magnet or with a U, 83 quadrupole couplings lay typically 10% from the measured ones, but small ones can be far off, and in four salts with nearly degenerate d orbitals Fe's Mössbauer splittings were mostly 1.6 to 3 times too large."}, "notes": ["The gradients are for atoms at rest. Vzz is the tensor's principal value of largest size. A coupling is the size of eQVzz/h, for the isotope's tabulated quadrupole moment Q (Stone, IAEA, INDC(NDS)-0833, 2021). A site's number counts its element's sites in the structure's order.", "Spin–orbit coupling is left out, which can move the gradients at and beside Pu. In our tests it moved some heavy elements' by next to nothing, and Bi's in Bi₂Se₃ by over half.", "The gradients are those of the magnetic state, whose order, uneven filling of the orbitals or slight distortion can give a site a gradient or an asymmetry that the structure's symmetry forbids. Where it makes a site's atoms differ, the largest is given. An NQR line leaves out the hyperfine field of that order, which would split it.", "The remaining notes are on the crystal's structure and ground state.", "A partly filled 5f shell has several states in r²SCAN, and a calculation can end in one that is up to 0.1 eV per atom above the lowest, with another gap and another ranking of the magnetic orders.", "r²SCAN puts the filled 5f levels of plutonium too high and the empty ones too low, so the real gap may be much wider than r²SCAN's.", "With spin–orbit coupling a gap in r²SCAN is usually too narrow, so it needn't be nearer the real one than the gap without.", "r²SCAN can choose the wrong magnetic order, or give one to a crystal that really has none."], "caution": "The crystal's structure or ground state is in some doubt; see the notes after the results.", "values": {"sites": {"Li1": {"Vzz_1e21_V_per_m2": 0.024, "asymmetry": 0.43, "Vzz_axis": "along c (towards a neighbouring S)", "isotope": "7Li", "quadrupole_coupling_size_MHz": 0.024, "highest_NQR_line_MHz": 0.012}, "Li2": {"Vzz_1e21_V_per_m2": 0.065, "asymmetry": 0.02, "Vzz_axis": "along c (towards a neighbouring S)", "isotope": "7Li", "quadrupole_coupling_size_MHz": 0.062, "highest_NQR_line_MHz": 0.031}, "Ca": {"Vzz_1e21_V_per_m2": 0.74, "asymmetry": 0.35, "isotope": "43Ca", "quadrupole_coupling_size_MHz": 0.734, "highest_NQR_line_MHz": 0.155}, "Pu": {"Vzz_1e21_V_per_m2": null}, "S1": {"Vzz_1e21_V_per_m2": 2.32, "asymmetry": 0.45, "isotope": "33S", "quadrupole_coupling_size_MHz": 3.9, "highest_NQR_line_MHz": 2.02}, "S2": {"Vzz_1e21_V_per_m2": -2.11, "asymmetry": 0.04, "isotope": "33S", "quadrupole_coupling_size_MHz": 3.55, "highest_NQR_line_MHz": 1.77}}}, "structure": {"cell": {"a": 5.475, "c": 11.168}, "sites": [["Li", "2a", 0, 0, 0], ["Li", "2c", 0, 0.5, 0.25], ["Ca", "2b", 0, 0, 0.5], ["Pu", "2d", 0, 0.5, 0.75], ["S", "4e", 0, 0, 0.2478], ["S", "4f", 0, 0.5, 0.5148]], "relaxed_in": "r²SCAN", "starting_structure": "a calculated one from the Alexandria database"}, "ground_state": {"method": "r²SCAN", "program": "dft", "energy_above_hull_meV_per_atom": 30, "magnetic_order": "antiferromagnetic", "kind_of_order_is_decided_in_this_method": false}, "notes_on_the_results": {"notes": ["In 10²¹ V/m², Vzz comes out as −16.9 (asymmetry 0.30) at Pu. That isn't given as a value, since the f shell may be partly filled, and this calculation can't be relied on for which of its orbitals are filled.", "The remaining notes are on the crystal's structure and ground state.", "The ground state's moments on plutonium are the spins alone, without the orbital moments that spin–orbit coupling brings. The real moments on plutonium, and their order, may be quite different, or they may vanish.", "In its magnetic order, a distortion strains the crystal by up to 0.4%, which is averaged out in the structure that is given.", "Its orders lie further apart than couplings of spins could put them, mostly by their fillings of the 5f orbitals, so the order is in doubt."]}, "run_times": {"this_property": ["r²SCAN single point with electric field gradients (16 atoms, 128 k-points, spin-polarised): 71 s on 16 vCPUs (Intel Xeon)."]}}